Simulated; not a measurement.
{"property": "capture of carriers at a defect's level", "host": "hexagonal La₂O₃", "formula": "La2O3", "space_group": "P-3m1", "defect": "N on a site of O", "symbol": "N_O", "level": "(+5/+4)", "series": ["Capture at the levels of N_O in hexagonal La₂O₃", "Capture at the (+5/+4) level of N_O in hexagonal La₂O₃, alone and with a neighbouring defect", "Capture at the (+5/+4) level of defects on a site of O in hexagonal La₂O₃", "Capture at the (+5/+4) level of N on an anion's site, in several hosts"], "method": "Every value is calculated by DFT, and not measured, in our plane-wave PAW DFT code. Each is under its method's name: the screened hybrid HSE06; DD-r²SCAN, which is r²SCAN with a share of 1/ε∞ = 0.225 of unscreened exact exchange; the middle-range hybrid HISS; or plain r²SCAN, whose gap is too narrow. The cell has 120 sites, on r²SCAN's lattice, with one mean-value k-point and smooth cutoffs centred on 510 eV (HSE06 and HISS) and 540 eV (DD-r²SCAN and r²SCAN). Each charge's start came from a search of many sites, shapes and spins in r²SCAN and HSE06, on an earlier build. HSE06 relaxed those starts. To find two states that a downhill path joins, one charge's structure is then given the other charge and relaxed. Each method relaxed both states at those spins, and followed each along the line through the minima, with closed shells kept unpolarised. Lower electronic states were searched for at both minima's structures, and not at the other points. The points take a looser SCF tolerance than the default, which moved a test's energy by under 0.2 meV. Where the carrier leaves its orbital on the defect, the difference of the two curves is extended as a straight line. Levels have Kumagai and Oba's correction (Phys. Rev. B 89, 195205), and count from that method's own band edges. The ions beyond the cell are added, as a second vibration that a point charge displaces, to the relaxation energies, Huang–Rhys factors, light, barriers and cross-sections. Cross-sections follow Alkauskas, Yan and Van de Walle (Phys. Rev. B 90, 075202), on each method's anharmonic curves. All take HSE06's electron–phonon coupling with the bands within 26 meV of the edge, uncorrected for the cell's charge, and a point charge's Sommerfeld factor at HSE06's harmonic mean mass. That analysis is by our own code. There is no spin–orbit coupling, dispersion term, vibrational entropy or narrowing of the gap by vibrations.", "lab_check": {"result": "This kind missed most of the marks that were set before it was compared with measurements. Only its levels passed. The figures are HSE06's, mostly for Si, Ge and GaN, and no gate oxide or silicon nitride was checked.", "levels": "Passed in HSE06 and DD-r²SCAN, and missed in the other two. 55 of 57 were found, and missed by 0.13 eV on average (10% of the gap), and by up to 0.67. DD-r²SCAN's missed by 0.13, HISS's by 0.18 and r²SCAN's by 0.28. Differences within a host missed by 0.14 eV, which is 90% of their mean size, though those over 0.2 eV had the right sign in 93% of pairs. The only three in oxides (Ga₂O₃ and ZnO) were all about 0.4 eV too shallow (34 to 71% of their depth). HSE06's gaps of GaN and AlN are 8% too narrow, and the other hybrids' 5 to 16% too wide. Oxides' gaps may be further off.", "relaxation_energies": "Missed. 20 were too large by 0.17 eV on average (53% of the measured mean), as an offset and not a factor, and the other hybrids' were larger still. In GaN about 0.07 eV of that comes from how the measured ones are defined. Changes within a host were good to 28%, and those over 0.1 eV had the right sign in 96% of pairs. Ten phonon energies were 37% too low, largely as they leave out the ions beyond the cell.", "light": "Missed. All 16 energies were too low, by 0.45 eV on average (17%; DD-r²SCAN's missed by 12% and HISS's by 11%) and by up to 1.3 in ZnO, though changes over 0.2 eV within a host all had the right sign. Ten widths in GaN were within 11% on average, but their order was unreliable.", "cross_sections": "Missed badly. 30 of 44 got a value. The 16 that release under three times their relaxation energy were off by a median factor of 10, and by up to 10⁵. The other 14 were off by a median factor of about 6,000, and by up to 10¹⁰ or more, nearly all too low, as were all 7 at attractive centres.", "barriers": "Missed. The cross-sections' own had a value for only 11, which missed by 0.02 eV on average, or as much as their size. Of the 16 classical barriers on the curves, 8 were under 0.1 eV, and the rest were 0.12 to 2.3 eV. So a high barrier or a small cross-section here doesn't show that the real capture is slow."}, "known_error": "A random sample, of 69 levels of 25 defects, was repeated in HSE06 in a cell about twice as large, at one k-point. In gaps over 2 eV the levels moved by 0.3% of the gap on average, the relaxation energies by 1.5% of their mean and the barriers by 5% of theirs. In narrower gaps those were 1.3%, 7% and 27%, the last mostly in a few cases. Cross-sections typically moved under twofold, but at worst by over 10⁵ (in Ge). By the later, fuller set of those repeats, about one in nine distances between the minima, and one in seven Huang–Rhys factors, moved by 10% or more. Searching 26 crossings in all coordinates changed their barriers by about 20% of their mean, and lowered 5 by over 0.1 eV. In a small cell, VASP's HSE06 repeated 172 sums of the two relaxation energies to 0.3% of their mean in the wider gaps, and to 0.5% in the narrower. In one more it ended in another electronic state, and was 55% higher. A barrier that rests on an extended curve is rough. Searching 61 defects again, with three times the random moves, found a lower state at 7 of their 183 stable charges (4%).", "definitions": "Q is the mass-weighted distance along the straight line from the higher charge's minimum (x = 0) to the lower's (x = 1). A charge's relaxation energy is its energy at the other's structure above its own minimum. Its phonon energy is from the cell's curvature along Q about that minimum, and its Huang–Rhys factor counts the phonons in its relaxation. A barrier on the curves is the least classical energy at which the two states meet, with the carrier at its band's edge. Tunnelling or a crossing off the line can make a real activation energy far lower, and a repulsive centre's field adds to it. Marcus's is (released − λ)²/4λ, for the mean relaxation energy λ, where the two are within twofold. A capture is inverted if it releases more than the final charge's relaxation energy. Light's energies are vertical ones, between the level and that band's edge. They're given where they lie in the gap and both charges keep the carrier on the defect, and don't show that it glows. A width is at half height, for a Gaussian. It takes one vibration along the line for all those in the cell, and so is narrower than they would give wherever soft and stiff ones both take part. A cross-section is for direct capture by many phonons alone, into one final structure, and is the coefficient over √(3kT/m), with the density-of-states mass. It leaves out capture through excited or hydrogen-like states, other vibrations, Auger capture and light, so a real one can be far larger. The carrier is taken to be in its band, though many oxides trap holes by themselves. A host's atom between the sites, with an empty site beside it, has sometimes just swung aside by about 1 Å, with its bonds whole. A small v is a vacancy.", "notes_with_values_in_HSE06_unless_they_name_another_method": ["In this host HSE06 traps a hole with no defect, about 0.29 eV from its band's edge. So a defect binds one only by as much as its level is deeper than that.", "Some of these results are doubtful; see the notes after them."], "band_gap_eV": {"HSE06": 5.24, "DD-r²SCAN": 6.03, "HISS": 5.89, "r²SCAN": 4.23}, "level_above_valence_band_eV": {"HSE06": 1.06, "DD-r²SCAN": 1.3, "HISS": 1.41, "r²SCAN": 0.33}, "distance_between_the_minima_u½Å": {"HSE06": 3.76, "DD-r²SCAN": 3.59, "HISS": 3.69, "r²SCAN": 3.43}, "longest_move_of_an_atom_Å": {"HSE06": 0.19, "DD-r²SCAN": 0.17, "HISS": 0.18, "r²SCAN": 0.15}, "part_of_each_relaxation_energy_from_ions_beyond_the_cell_eV": 0.31, "states": [{"charge": 5, "net_spin_μB": 0, "structure_in_HSE06": "One O lies between the sites, with 1 N at 1.24 Å, 1 O at 2.11 Å and 3 La at 2.55 to 3.06 Å. One O lies between the sites, with 1 N at 1.24 Å, 1 O at 2.11 Å and 3 La at 2.56 to 3.07 Å. One N lies 0.92 Å from a 4-fold site of O, with 2 O at 1.24 Å and 4 La at 2.78 to 3.32 Å. A 4-fold site of O is empty, 1.13 Å from the O, 3.10 Å from the O and 2.36 Å from the N. A 4-fold site of O is empty, 3.08 Å from the O, 1.12 Å from the O and 2.35 Å from the N. The two empty sites are 3.94 Å apart. Of the host's other atoms, these have drawn together: La–O from 3.68 to 2.66 Å.", "relaxation_energy_eV": {"HSE06": 1.41, "DD-r²SCAN": 1.46, "HISS": 1.58, "r²SCAN": 1.05}, "phonon_energy_meV": {"HSE06": 27, "DD-r²SCAN": 29, "HISS": 29, "r²SCAN": 26}, "Huang_Rhys_factor": {"HSE06": 46.0, "DD-r²SCAN": 45.0, "HISS": 49.0, "r²SCAN": 33.0}}, {"charge": 4, "net_spin_μB": 1, "structure_in_HSE06": "One N lies 0.94 Å from a 4-fold site of O, with 2 O at 1.34 Å and 4 La at 2.69 to 3.26 Å. Of the host's other atoms, these have drawn together: La–O from 3.68 to 2.79 Å. Of the host's other atoms, these have drawn apart: O–La from 2.37 to 3.32 Å and O–La from 2.37 to 3.27 Å.", "relaxation_energy_eV": {"HSE06": 1.5, "DD-r²SCAN": 1.55, "HISS": 1.61, "r²SCAN": 1.32}, "phonon_energy_meV": {"HSE06": 27, "DD-r²SCAN": 28, "HISS": 28, "r²SCAN": 26}, "Huang_Rhys_factor": {"HSE06": 49.0, "DD-r²SCAN": 49.0, "HISS": 51.0, "r²SCAN": 43.0}}], "electron_capture": {"reaction": "N_O(+5) + e⁻ → N_O(+4)", "centre": "attractive", "energy_released_eV": {"HSE06": 4.17, "DD-r²SCAN": 4.73, "HISS": 4.48, "r²SCAN": 3.89}, "barrier_rests_on_an_extended_curve_in": "HSE06 and r²SCAN", "Marcus's_barrier_eV": {"HSE06": 1.27, "DD-r²SCAN": 1.73, "HISS": 1.31, "r²SCAN": 1.55}, "emitted_light_eV": {"HSE06": 2.67, "DD-r²SCAN": 3.18, "HISS": 2.87, "r²SCAN": 2.57}, "its_width_at_0_K_eV": {"HSE06": 0.53, "DD-r²SCAN": 0.55, "HISS": 0.55, "r²SCAN": 0.52}, "doubts_on_the_cross_section": "An attractive centre often captures much faster through its hydrogen-like states.", "direct_multiphonon_cross_section_at_300_K_cm²": {"HSE06": "under 1e-24", "DD-r²SCAN": "under 1e-24", "HISS": "under 1e-24", "r²SCAN": "under 1e-24"}, "in_HSE06": {"coupling_eV_per_u½Å": 0.007, "coupling_taken_at": "N_O(+4)", "Sommerfeld_factor_at_300_K": 32.0}}, "hole_capture": {"reaction": "N_O(+4) + h⁺ → N_O(+5)", "centre": "repulsive", "energy_released_eV": {"HSE06": 1.06, "DD-r²SCAN": 1.3, "HISS": 1.41, "r²SCAN": 0.33}, "barrier_on_the_curves_eV": {"HSE06": 0.02, "DD-r²SCAN": 0.01, "HISS": 0.0}, "Marcus's_barrier_eV": {"HSE06": 0.03, "DD-r²SCAN": 0.01, "HISS": 0.01, "r²SCAN": 0.15}, "absorbed_light_that_frees_the_carrier_eV": {"HSE06": 2.57, "DD-r²SCAN": 2.85, "HISS": 3.02, "r²SCAN": 1.65}, "doubts_on_the_cross_section": "A point charge overstates the repulsion of so heavy or weakly screened a carrier.", "direct_multiphonon_cross_section_at_300_K_cm²": {"HSE06": 5.7e-23, "DD-r²SCAN": 1.1e-22, "HISS": 1.1e-22, "r²SCAN": "under 1e-24"}, "its_range_among_the_hybrids_in_decades": 0.3, "in_HSE06": {"coupling_eV_per_u½Å": 0.0013, "coupling_taken_at": "N_O(+5)", "Sommerfeld_factor_at_300_K": 2e-06, "coefficient_at_300_K_cm³_per_s": 4.5e-16, "cross_section_cm²": {"150 K": "under 1e-24", "450 K": 3.8e-22}, "its_activation_energy_near_300_K_eV": 0.13}}, "agreement_between_methods": {"the_level_lies": {"in the gap's lower half": "HSE06, DD-r²SCAN, HISS and r²SCAN"}, "the_lower_barrier_on_the_curves_is": {"the hole's": "HSE06, DD-r²SCAN, HISS and r²SCAN"}, "the_electron's_capture_is": {"inverted": "HSE06, DD-r²SCAN, HISS and r²SCAN"}, "the_hole's_capture_is": {"not inverted": "HSE06, DD-r²SCAN, HISS and r²SCAN"}, "range_of_λ_among_the_hybrids_as_percent_of_its_mean": 9}, "atoms_in_HSE06": {"orbital_that_takes_the_carrier": "By Löwdin's projections at x = 0.5 and one k-point, which can make like atoms differ, it has 46% on N1 (mostly p), 20% on O1 (mostly p) and 20% on O2 (mostly p), and 1% on the half of the atoms that is furthest from the defect.", "bonds_and_near_distances_that_change_most_Å_from_+5_to_+4": ["La1–O1 3.073 → 2.835", "La2–O2 3.063 → 2.826", "O7–La8 2.918 → 2.740", "La6–O8 3.163 → 3.335", "La5–N1 2.878 → 2.717", "O9–La7 3.168 → 3.325"], "columns": "atom | place at x = 0, in Å from the defect's middle | move to x = 1, in Å | moments at x = 0 and 1, in μB | Bader charges likewise", "nearest_atoms": ["N1 | -0.17 0.10 -0.75 | -0.02 0.01 0.06 | 0.00 0.50 | 0.48 0.07", "O1 | 0.43 0.97 -0.11 | 0.14 -0.01 0.12 | 0.00 0.19 | -0.68 -0.83", "O2 | -0.60 -0.87 -0.10 | 0.09 -0.12 0.12 | 0.00 0.19 | -0.68 -0.83", "La1 | 3.18 0.42 1.16 | -0.05 0.00 -0.04 | 0.00 0.01 | 2.15 2.16", "La2 | 1.23 -2.97 1.16 | -0.03 0.04 -0.04 | 0.00 0.01 | 2.15 2.16", "La3 | 1.16 4.00 1.17 | -0.02 -0.03 -0.01 | 0.00 0.00 | 2.15 2.15", "La4 | -2.89 -3.04 1.18 | 0.01 0.03 -0.01 | 0.00 0.00 | 2.15 2.15", "La5 | -1.04 0.58 1.95 | 0.01 -0.01 -0.10 | 0.00 0.01 | 2.08 2.10", "La6 | -0.82 -2.03 -2.42 | 0.03 0.07 0.11 | 0.00 0.01 | 2.12 2.13", "La7 | 1.34 1.72 -2.43 | -0.05 -0.07 0.11 | 0.00 0.01 | 2.12 2.13", "O5 | -2.64 -2.93 -1.24 | -0.02 0.01 0.01 | 0.00 0.00 | -1.40 -1.40", "O6 | 3.04 0.57 -1.26 | 0.06 -0.05 -0.05 | 0.00 0.00 | -1.39 -1.39", "O8 | -0.82 -1.81 -5.57 | 0.00 0.01 -0.06 | 0.00 0.00 | -1.40 -1.40", "O9 | 1.19 1.64 -5.59 | -0.01 -0.01 -0.04 | 0.00 0.00 | -1.40 -1.39", "La8 | 3.17 -1.80 4.16 | -0.03 0.02 0.00 | 0.00 0.00 | 2.15 2.16"]}, "curves_in_HSE06": {"columns": "x | Q in u½Å | the cell's energy in eV above its own minimum, of N_O(+5) | of N_O(+4). Brackets mark a point that the curve leaves out, as one charge's electrons are changing their state there or before it, and a dash one that wasn't obtained.", "points": ["-1.48 | -5.55 | 2.591 | –", "-1.08 | -4.05 | 1.396 | (4.804)", "-0.71 | -2.65 | 0.600 | 3.372", "-0.34 | -1.30 | 0.143 | 2.136", "0.00 | 0.00 | 0.000 | 1.195", "0.25 | 0.94 | 0.074 | 0.676", "0.50 | 1.88 | 0.290 | 0.302", "0.75 | 2.82 | 0.640 | 0.076", "1.00 | 3.76 | 1.103 | 0.000", "1.34 | 5.03 | 1.856 | 0.141", "1.70 | 6.39 | (2.709) | 0.599", "2.07 | 7.79 | (3.551) | 1.394", "2.47 | 9.30 | – | 2.564"]}, "host_crystal": {"primitive_cell_Å": ["3.9352 0.0000 0.0000", "-1.9676 3.4080 0.0000", "0.0000 0.0000 6.1270"], "supercell_matrix": [[2, 4, 0], [2, -2, 0], [-1, -2, -2]], "nearest_image_Å": 13.6, "means_over_directions_in_r²SCAN": {"optical_permittivity": 4.45, "static_permittivity": 26.2, "mean_longitudinal_optical_phonon_meV": 64}, "masses_of_one_band_and_valley_in_HSE06": {"electron": {"density_of_states": 1.0, "harmonic_mean": 1.0}, "hole": {"density_of_states": 2.3, "harmonic_mean": 1.9}}}, "notes_on_the_results": {"notes_with_values_in_HSE06_unless_they_name_another_method": ["In HSE06, DD-r²SCAN, HISS and r²SCAN the charge correction of N_O(+5) is large or fits poorly, so the level is less sure.", "In HSE06, DD-r²SCAN and HISS the charge correction of N_O(+4) is large or fits poorly, so the level is less sure."]}, "run_times": ["HSE06 relaxation and search for lower electronic states in our DFT code, 3 runs (120 atoms): 22 to 45 s each on one H100.", "HSE06 in our DFT code: both charges' relaxations, the points of both curves, and the searches for lower electronic states (120 atoms): 167 s on one H100.", "HSE06 relaxation of the perfect supercell, and band edges in the primitive cell, in our DFT code (120 atoms): 19 s on one H200.", "HSE06 electron–phonon couplings with the band edges in our DFT code (120 atoms): 173 s on one H100.", "DD-r²SCAN in our DFT code: both charges' relaxations, the points of both curves, and the searches for lower electronic states (120 atoms): 221 s on one H100.", "DD-r²SCAN relaxation of the perfect supercell, and band edges in the primitive cell, in our DFT code (120 atoms): 19 s on one H200.", "HISS in our DFT code: both charges' relaxations, the points of both curves, and the searches for lower electronic states (120 atoms): 234 s on one H100.", "HISS relaxation of the perfect supercell, and band edges in the primitive cell, in our DFT code (120 atoms): 31 s on one H200.", "r²SCAN in our DFT code: both charges' relaxations, the points of both curves, and the searches for lower electronic states (120 atoms): 1,419 s on 32 vCPUs (Intel Xeon 6975P-C).", "r²SCAN relaxation of the perfect supercell, and band edges in the primitive cell, in our DFT code (120 atoms): 18 s on 32 vCPUs (AMD EPYC)."]}